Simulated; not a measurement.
{"formula": "SrGa12O19", "space_group": "P6_3/mmc", "property": "surface energy and band edges", "of": {"face": "(1 0 -1 1)", "terminations": ["Sr, with 2 O at 0.15 Å, 3 O (out of 5 O) at 0.29 Å, 3 Ga (out of Ga3O2) at 0.64 Å, 2 Ga (out of Ga2O2) at 0.87 Å, GaO4 (out of Ga2O4) at 1.30 Å and 2 O at 1.54 Å beneath it as cut", "Ga (out of Ga2O4), with 2 O (out of Ga2O2) at 0.45 Å, 2 O (out of Ga3O2) at 0.75 Å, 2 O (out of 5 O) at 1.05 Å and 2 Ga at 1.48 Å beneath it as cut"]}, "method": {"name": "r²SCAN on a slab", "program": "dft", "known_error": "We haven't tested such a face's values against measurement."}, "notes": ["The surface stress is rough: in our test on one face of a metal, it went from 0.8 to 1.9 N/m with the mesh and the thickness.", "The cut isn't flat, but goes round some atoms.", "The cut breaks 14.8 Ga–O (1.83 to 2.27 Å) and 5.2 Sr–O (2.80 to 2.90 Å) bonds per nm², for the two new faces together.", "The slab's two sides differ, so its energy and stress are their means, and any pair of numbers is in the order of the terminations.", "The slab is bare and stoichiometric. A learned potential (PET-OMat) chose its cut and starting positions, from which r²SCAN relaxed it, with its middle held. A reconstruction may have been missed.", "The remaining notes are on the crystal's structure and ground state.", "The gap in r²SCAN is typically 20 to 30% too narrow, by our tests."], "caution": "Some of these results are doubtful; see the notes after them.", "structure": {"cell": {"a": 5.799, "c": 22.778}, "sites": [["Sr", "2c", "1/3", "2/3", 0.25], ["Ga", "2a", 0, 0, 0], ["Ga", "2b", 0, 0, 0.25], ["Ga", "4f", "1/3", "2/3", 0.5273], ["Ga", "4f", "1/3", "2/3", 0.69], ["Ga", "12k", 0.1681, 0.3362, 0.1095], ["O", "4e", 0, 0, 0.1501], ["O", "4f", "1/3", "2/3", 0.0553], ["O", "6h", 0.8177, 0.6354, 0.25], ["O", "12k", 0.1554, 0.3108, 0.5526], ["O", "12k", 0.4955, 0.991, 0.1502]], "relaxed_in": "r²SCAN", "starting_structure": "a calculated one from the Materials Cloud three-dimensional crystals database, as copied in the data set Massive Atomic Diversity", "slab": {"atoms": 320, "thickness_A": 24.5, "surface_cell": {"a": 5.8, "b": 23.5, "gamma": 82.9}}}, "values": {"mean_surface_energy_J_per_m2": 1.81, "ionisation_energy_eV": null, "electron_affinity_eV": null, "mean_tensile_surface_stress_averaged_over_directions_N_per_m": 0.2, "outer_atoms_move_out_from_slab_middle_A": [{"Sr": -0.35}, {"Ga": -0.44}]}, "ground_state": {"method": "r²SCAN", "program": "dft", "energy_above_hull_meV_per_atom": 0, "magnetic_order": "none"}, "notes_on_the_results": {"notes": ["Once relaxed, the slab seems to have an electric field inside, which tilts its levels from one face to the other. So its levels are unreliable, and aren't given as values.", "Relaxing forms new Ga–O bonds of 1.94 Å in place of severed ones.", "It moves Ga atoms by up to 1.4 Å, so the values are of a face that has rearranged, and may no longer end as it was cut.", "The slab has no gap, because its faces have states of their own or charge passes between them. Moments or a larger reconstruction could open a gap and lower the energy.", "The surface stress isn't converged with thickness: a thinner slab gives 0.4 N/m.", "Another cut of this face, which the learned potential puts about as low or lower, wasn't calculated to the end or failed a check."]}, "run_times": {"this_property": ["The learned potential PET-OMat, first guess at the structure, which DFT may not use (64 atoms): 12 s on 4 vCPUs (AMD EPYC).", "The learned potential PET-OMat, screening and relaxations of candidate slabs, 8 runs: from 10 s (at most 128 atoms) to 13 min (at most 200 atoms, 4 faces) on 16 vCPUs, summing to 54 min.", "r²SCAN single point, 11 runs: from 20 s (64 atoms, 32 k-points) to 20 min (192 atoms, 30 k-points, cell with vacuum) on 16 vCPUs (Intel Xeon), summing to 70 min.", "r²SCAN single point, 3 runs (64 atoms): from 82 s (20 k-points) to 4.3 min (70 k-points) on 4 vCPUs (Intel Xeon), summing to 8.9 min.", "r²SCAN single point, 3 runs (320 atoms, 30 k-points, cell with vacuum): 29 to 38 min each on 32 vCPUs (Intel Xeon), summing to 1.7 h.", "r²SCAN single point (64 atoms, 300 k-points): 4 s on one H100 GPU.", "r²SCAN relaxation in a fixed cell, 5 runs (cell with vacuum): from 2.2 min (192 atoms, 3 k-points, 7 steps) to 12 min (192 atoms, 14 k-points, 6 steps) on 16 vCPUs (Intel Xeon), summing to 37 min.", "r²SCAN relaxation in a fixed cell (320 atoms, 14 k-points, cell with vacuum, 8 steps): 25 min on 32 vCPUs (Intel Xeon).", "r²SCAN single point with band energies (256 atoms, 10 k-points, bands at 13 k-points, cell with vacuum): 10 min on 16 vCPUs (Intel Xeon).", "r²SCAN single point with band energies (64 atoms, 16 k-points, bands at 1 k-point): 32 s on 4 vCPUs (Intel Xeon).", "HSE06 single point with band energies (64 atoms, 16 k-points, bands at 1 k-point): 31 s on 32 vCPUs (AMD EPYC).", "HSE06 single point (192 atoms, 3 k-points, cell with vacuum): 8.6 min on 16 vCPUs (Intel Xeon).", "Together these used 117 vCPU-hours and 4 s of an H100.", "These runs were for 5 cuts of its faces together."]}}